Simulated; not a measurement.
{"formula": "MgTa3Fe8", "space_group": "P3m1", "property": "orbital make-up of the electronic states", "method": {"name": "r²SCAN, with Löwdin's projections of the states", "program": "our DFT code", "known_error": "In our tests on 61 crystals, our DFT code and VASP agreed within 0.05 eV on a centre and 1 point on a share nine times in ten, but another choice of orbitals often changes a share by 10 to 60% of itself, and typically moves a centre by 0.1 eV, or by 0.3 for an early metal's d and 0.7 for a metal's p."}, "notes": ["Our DFT code projects the states on free atoms' orbitals, made orthogonal by Löwdin's method, and our own script averages over energy, so counts and shares are approximate.", "A shell's centre is the mean energy of the middle 80% of its filled states, over all its element's atoms, and its marks are the means around their 10% and 90% points. Its count includes its share of the bonds, so a formally empty shell has one too.", "Energies are from the Fermi level, and states are counted down to −12 eV, or −17 for Ta 5d. A shell may have gaps between its marks, so its centre is a mean and needn't be a level. Weight in a distant band can pull a mark far out, and the centre too.", "Densities of states are of both spins, and are converged to about 5%, except beside narrow peaks and in dips. Those at the Fermi level are averaged over about 0.1 eV, so beside a steep edge they take in its tail.", "The rest of the states lies in shells that aren't named, such as most elements' outer s, or in no orbital, as between the atoms. Most metals' empty p shells aren't projected on, so their neighbours' counts and shares take in part of that weight.", "These states are calculated without spin–orbit coupling, which would split Ta 5d.", "The remaining notes are on the crystal's structure and ground state.", "r²SCAN puts the magnetic metals Cr, Fe and Co too low in energy beside many of their compounds, so one that has been made can seem unstable, most of all where that element is among its competing phases.", "The magnetic orders were compared without spin–orbit coupling, which is strong on Ta, and can change which is lowest.", "r²SCAN can give a metal moments that are too large, or that the real one lacks, and can choose the wrong order."], "values": {"filled_shells": {"Ta 5d": {"electrons_per_atom": 4.1, "centre_eV": -2.62, "lower_mark_eV": -4.8, "upper_mark_eV": -0.7}, "Fe 3d": {"electrons_per_atom": 6.8, "centre_eV": -2.57, "lower_mark_eV": -4.5, "upper_mark_eV": -0.9}}, "states_at_the_fermi_level_per_eV_per_atom": 0.7, "mean_states_per_eV_per_atom_in_ranges_from_the_fermi_level": {"−1.5 to 0 eV": 1.01, "−0.3 to 0 eV": 0.58, "0 to 0.3 eV": 0.71, "0 to 1.5 eV": 0.86}, "shares_at_the_fermi_level_percent": {"Fe 3d": 54, "Ta 5d": 32, "the rest": 13}, "states_at_the_fermi_level_per_eV_per_atom_of_its_element": {"Ta 5d": 0.9, "Fe 3d": 0.56}}, "structure": {"cell": {"a": 4.852, "c": 7.904}, "sites": [["Mg", "1a", 0, 0, 0], ["Ta", "1a", 0, 0, 0.3749], ["Ta", "1b", "1/3", "2/3", 0.499], ["Ta", "1b", "1/3", "2/3", 0.8784], ["Fe", "1c", "2/3", "1/3", 0.4385], ["Fe", "1c", "2/3", "1/3", 0.9388], ["Fe", "3d", 0.4987, 0.5013, 0.1897], ["Fe", "3d", 0.8359, 0.1641, 0.6863]], "relaxed_in": "r²SCAN", "starting_structure": "a calculated one, made by putting other elements into a structure from the Materials Project or the Crystallography Open Database and relaxing it with the learned potential PET-OMat"}, "ground_state": {"method": "r²SCAN", "program": "our DFT code", "energy_above_hull_meV_per_atom": 41, "magnetic_order": "ferrimagnetic"}, "notes_on_the_results": {"notes": ["Within 1.5 eV of the Fermi level the density of states, per eV and atom and averaged over about 0.1 eV, is highest (1.61) at the lower end of that range. Within 1.5 eV of the Fermi level it is lowest (0.47) at −0.25 eV."]}, "run_times": {"this_property": ["Our DFT code, r²SCAN single point with density of states (12 atoms, 405 k-points, 2,304-point k-mesh for the density of states, spin-polarised): 83 s on 16 vCPUs (AMD EPYC)."]}}